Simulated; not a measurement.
{"formula": "Sr(ClO4)2·4H2O", "space_group": "P-1", "property": "Bader charges", "method": {"name": "r²SCAN+rVV10, with Bader's analysis of the density", "program": "our DFT code", "known_error": "In our tests on over 100 crystals, our DFT code's and VASP's mean charges of an element differed by 0.01 e in the median, and by about 0.3 e at most, in perchlorates, where our DFT code's match a calculation with all the electrons."}, "notes": ["Sites are numbered by element in the order of the structure's list, and are given only where an element's atoms differ by 0.05 e or more.", "A Bader charge is not an oxidation state: in a salt it's usually smaller, and in an alloy it also counts how the atoms share the space.", "Our own script averages the atoms' charges, and gives any maximum of the density on a bond between two like atoms of a non-metal or metalloid to those atoms.", "The remaining notes are on the crystal's structure and ground state.", "The gap in r²SCAN+rVV10 is typically 20 to 30% too narrow, by our tests."], "structure": {"cell": {"a": 7.034, "b": 7.36, "c": 9.736, "alpha": 87.54, "beta": 86.65, "gamma": 72.6}, "sites": [["Sr", "2i", 0.0423, 0.428, 0.226], ["H", "2i", 0.0817, 0.2169, 0.9696], ["H", "2i", 0.1503, 0.7315, 0.0271], ["H", "2i", 0.2305, 0.6694, 0.5197], ["H", "2i", 0.2468, 0.4527, 0.5117], ["H", "2i", 0.2704, 0.1425, 0.4686], ["H", "2i", 0.3463, 0.0417, 0.122], ["H", "2i", 0.4312, 0.2008, 0.3798], ["H", "2i", 0.4467, 0.1905, 0.0624], ["Cl", "2i", 0.1375, 0.0171, 0.7146], ["Cl", "2i", 0.4729, 0.6615, 0.2051], ["O", "2i", 0.0136, 0.0803, 0.2731], ["O", "2i", 0.0405, 0.6788, 0.0166], ["O", "2i", 0.0431, 0.2167, 0.682], ["O", "2i", 0.1859, 0.5685, 0.5636], ["O", "2i", 0.2386, 0.9962, 0.8416], ["O", "2i", 0.2924, 0.2466, 0.4116], ["O", "2i", 0.2797, 0.9365, 0.6021], ["O", "2i", 0.3235, 0.177, 0.1044], ["O", "2i", 0.3237, 0.42, 0.8464], ["O", "2i", 0.3822, 0.5102, 0.232], ["O", "2i", 0.3654, 0.7879, 0.0953], ["O", "2i", 0.4625, 0.7683, 0.326]], "relaxed_in": "r²SCAN+rVV10", "starting_structure": "a calculated one from the Materials Project"}, "values": {"mean_charges_e": {"Sr": 1.74, "H": 0.63, "Cl": 3.36, "O": -1.12}, "charges_of_unlike_sites_e": {"O1": -1.08, "O2": -1.25, "O3": -1.08, "O4": -1.25, "O5": -1.05, "O6": -1.23, "O7": -1.04, "O8": -1.24, "O9": -1.09, "O10": -1.08, "O11": -1.03, "O12": -1.05}, "mean_basin_volumes_Å3": {"Sr": 16.4, "H": 2.0, "Cl": 5.4, "O": 16.3}}, "ground_state": {"method": "r²SCAN+rVV10", "program": "our DFT code", "energy_above_hull_meV_per_atom": 34, "magnetic_order": "none"}, "run_times": {"this_property": ["Our DFT code, r²SCAN+rVV10 single point with Bader charges (46 atoms, 90 k-points): 28 s on 16 vCPUs (AMD EPYC)."]}}